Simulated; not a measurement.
{"formula": "Ti2Zn", "space_group": "Cmcm", "property": "plasma frequency and Fermi velocity", "method": {"name": "r²SCAN", "program": "The DFT code and BoltzTraP2 26.3.1", "known_error": "In our tests on 28 metals, its plasma frequencies missed the measured ones by 13% in the median and were mostly too high, most of all in the magnets Fe and FeSn, at 1.7 and 2.6 times the measured."}, "notes": ["BoltzTraP2 interpolated the bands from 375 irreducible k-points. The sums over the Fermi surface are at 300 K, without spin–orbit coupling. The plasma frequency is Drude's, unscreened. All electrons are taken to have one mean free path λ, which isn't calculated. Correlations that make electrons heavier are left out.", "These are the figures of the magnetic order that is given, and can change much with that order.", "The remaining notes are on the crystal's structure and ground state.", "r²SCAN can give a metal moments that are too large, or that the real one lacks, and can choose the wrong order."], "caution": "The crystal's structure or ground state is in some doubt; see the notes after the results.", "structure": {"cell": {"a": 2.815, "b": 14.898, "c": 4.594}, "sites": [["Ti", "4c", 0, 0.1101, 0.25], ["Ti", "4c", 0, 0.7821, 0.25], ["Zn", "4c", 0, 0.4486, 0.25]], "relaxed_in": "r²SCAN", "starting_structure": "a calculated one from the Open Quantum Materials Database"}, "values": {"plasma_frequency_eV": 2.08, "rms_fermi_velocity_1e5_m_per_s": 1.96, "resistivity_times_mean_free_path_1e-16_ohm_m2": 25.0, "lowest_plasma_frequency_eV": 1.45, "highest_plasma_frequency_eV": 2.42, "resistivity_times_mean_free_path_along_best_axis_1e-16_ohm_m2": 17.2, "resistivity_times_mean_free_path_along_worst_axis_1e-16_ohm_m2": 55.8}, "ground_state": {"method": "r²SCAN", "program": "dft", "energy_above_hull_meV_per_atom": 31, "magnetic_order": "antiferromagnetic"}, "notes_on_the_results": {"notes": ["The plasma frequency is 2.42 eV along c, 2.23 along a and 1.45 along b, with a root mean square of 2.08. On their own k-mesh, these sums have 0.69 states per eV and atom at the Fermi level.", "The resistivity times λ is 17.2 × 10⁻¹⁶ Ω m² along c, 22.9 along a and 55.8 along b, with a harmonic mean of 25.0.", "The remaining notes are on the crystal's structure and ground state.", "The crystal lies 31 meV per atom above another structure of this formula, one from the Materials Project in space group I4/mmm."]}, "run_times": {"this_property": ["r²SCAN single point with band energies, 3 runs (6 atoms, 972 k-points, spin-polarised): from 20 s (bands at 159 k-points) to 27 s (bands at 320 k-points) on 16 vCPUs (AMD EPYC), summing to 71 s.", "BoltzTraP2, band interpolation and Boltzmann transport, 2 runs (6 atoms): 4 s (8 bands, 159 irreducible k-points) and 5 s (10 bands, 375 irreducible k-points) on 4 vCPUs (AMD EPYC).", "Together these used 20 vCPU-minutes."]}}